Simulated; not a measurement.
{"formula": "Na2Rh3O6", "space_group": "C2/m", "property": "electric field gradients and quadrupole couplings", "method": {"name": "r²SCAN", "program": "dft", "known_error": "In our tests on 74 crystals, none a known magnet or with a U, 83 quadrupole couplings lay typically 10% from the measured ones, but small ones can be far off, and in four salts with nearly degenerate d orbitals Fe's Mössbauer splittings were mostly 1.6 to 3 times too large."}, "notes": ["The gradients are for atoms at rest. Vzz is the tensor's principal value of largest size. A coupling is the size of eQVzz/h, for the isotope's tabulated quadrupole moment Q (Stone, IAEA, INDC(NDS)-0833, 2021). A site's number counts its element's sites in the structure's order.", "The gradients are those of the magnetic state, whose order, uneven filling of the orbitals or slight distortion can give a site a gradient or an asymmetry that the structure's symmetry forbids. Where it makes a site's atoms differ, the largest is given. An NQR line leaves out the hyperfine field of that order, which would split it.", "The remaining notes are on the crystal's structure and ground state.", "Without a U, r²SCAN can turn an insulating oxide or halide with moments into a metal.", "r²SCAN can give a metal moments that are too large, or that the real one lacks, and can choose the wrong order."], "caution": "The crystal's structure or ground state is in some doubt; see the notes after the results.", "structure": {"cell": {"a": 5.328, "b": 9.208, "c": 5.536, "beta": 108.65}, "sites": [["Na", "4g", 0, 0.1668, 0], ["Rh", "2c", 0, 0, 0.5], ["Rh", "4h", 0, 0.3349, 0.5], ["O", "4i", 0.265, 0, 0.3059], ["O", "8j", 0.2281, 0.1684, 0.6894]], "relaxed_in": "r²SCAN", "starting_structure": "a calculated one from the Alexandria database"}, "values": {"sites": {"Na": {"Vzz_1e21_V_per_m2": -0.48, "asymmetry": 0.14, "Vzz_axis": "at 46° to its shortest bond (to O)", "isotope": "23Na", "quadrupole_coupling_size_MHz": 1.21, "highest_NQR_line_MHz": 0.607}, "Rh1": {"Vzz_1e21_V_per_m2": 5.38, "asymmetry": 0.59}, "Rh2": {"Vzz_1e21_V_per_m2": 5.26, "asymmetry": 0.21}, "O1": {"Vzz_1e21_V_per_m2": -3.29, "asymmetry": 0.17, "isotope": "17O", "quadrupole_coupling_size_MHz": 2.04, "highest_NQR_line_MHz": 0.607}, "O2": {"Vzz_1e21_V_per_m2": -3.49, "asymmetry": 0.18, "isotope": "17O", "quadrupole_coupling_size_MHz": 2.16, "highest_NQR_line_MHz": 0.644}}}, "ground_state": {"method": "r²SCAN", "program": "dft", "energy_above_hull_meV_per_atom": 22, "magnetic_order": "ferromagnetic", "kind_of_order_is_decided_in_this_method": false}, "notes_on_the_results": {"notes": ["At Rh1, Rh2, O1 and O2, a coarser mesh of k-points may change the gradient by up to a quarter, or by 0.04 × 10²¹ V/m² where it is small.", "The remaining notes are on the crystal's structure and ground state.", "The magnetic order is undecided, since the lowest states are too close to rank with confidence."]}, "run_times": {"this_property": ["r²SCAN single point with electric field gradients, 2 runs (11 atoms, spin-polarised): 49 s (800 k-points) and 62 s (1,584 k-points) on 16 vCPUs (Intel Xeon)."]}}